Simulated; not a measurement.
{"step": "TiCl2* → TiCl* + Cl*", "face": "TiN(100)", "about": "Part of a network of reactions for the thermal atomic layer deposition of TiN on itself. The slab was cut from the crystal at rev-vdW-DF2's lattice (a = 4.230 Å), and is 6.4 Å thick, with its lowest 50% of atoms held and N and Ti outermost. In rev-vdW-DF2 it had the lowest surface energy of 6 endings with the film's own formula, of 6 low-index faces that aren't polar, each in its smallest cell. In rev-vdW-DF2's tests of this slab with Cl, CO and an adatom, a finer k-mesh than the energies' moved an energy of adsorption by up to 0.03 eV (1.4%), a wider cell (where the site was the same) by 0.010 eV (0.5%), and more held layers by 0.12 eV (6.2%), where the percentages are of those energies' mean size. Its low work function can bring the program's warning of density in the vacuum, but 7.5 Å more vacuum moved the energies of NH₃, NH₂ and Br by under 0.001 eV (0.1% of their binding). Vibrations are taken on a rigid slab, so by the reduced mass the stretch of a bond to one of its N, other than H's, can be a quarter or more too low.", "method": "Plane-wave PAW DFT in our DFT code. rev-vdW-DF2 made the structures and vibrations, from starts that learned potentials proposed, and r²SCAN+rVV10, optB88-vdW and RPBE are single points on those structures. optB88-vdW is close kin to rev-vdW-DF2, so their agreement shows little, and RPBE has no dispersion, so it binds large fragments too weakly. A star marks what is adsorbed. Each fragment is alone in its cell on a clean face, where a film that grows is crowded and rough. Energies are electronic, with no zero-point energy unless they say so. The slab is Ti48N48, with its lowest 48 atoms held, in a cell of 1.07 nm² by 22.5 Å, with a dipole correction. Its k-mesh is 2×2 shifted for structures and 3×3 for energies, which are extrapolated from a Gaussian smearing of 0.2 eV. Each energy had a search for lower electronic states. rev-vdW-DF2's also tested for a magnet, and the other methods have spin only where it found one. Wavenumbers are with the slab held still, so by the reduced mass the stretch of a bond to one of its atoms is too low, by up to about half where that atom is much the lighter. Reactants and products are each at their lowest found, and apart, from runs that aren't among those timed here. Atoms count as bonded within 1.22 times the sum of their covalent radii plus 0.1 Å, and hollows of different stacking aren't told apart.", "search": "The learned potential PET-MAD began 18 scans and 40 guesses with the bonds half made, and refined the lowest, which it also tried at 24 other places. Another learned potential climbed from 32 copies of the lowest tops. DFT tried 2 of the lowest paths, and a lower one may exist. Moves between sites and conformers are taken to be faster than the step. One calculator jumped between all these structures, which is the likely cause of any warning on its trajectory's energy.", "known_errors": ["Against 15 barriers of small molecules on Ru, Rh, Ir and NiAl, derived from measurements (three are those of functionals that match molecular beams, one of them RPBE), the mean absolute error was 0.41 eV (46% of the mean size) in rev-vdW-DF2, 0.50 (55%) in r²SCAN+rVV10, 0.35 (39%) in optB88-vdW and 0.16 (18%) in RPBE. On average rev-vdW-DF2 put the 7 from the gas 0.56 eV (77%) too low, the 5 splittings on the surface 0.29 eV (31%) too low and the 3 recombinations 0.28 eV (22%) too high. In rev-vdW-DF2, 29 differences between them of over 0.2 eV (0.87 on average) were 58% off, and 86% had the right sign. So rev-vdW-DF2 missed our pass mark (0.2 eV and 25%, with differences under 50% off and 85% right in sign). RPBE met it. Trends between faces are barely tested. No measured case had a halogen, a precursor or a large ligand, or was on Mo or a silicide.", "In all 26 whole reactions that were checked against tabulated enthalpies (of metal halides, carbonyls and RuO₄), all four methods put the way from the gaseous precursor to the film too far uphill, by a mean 1.6 to 1.9 eV a molecule (47% to 57% of the mean size). Their spread doesn't show this error, and how it's shared among the steps is unknown.", "A random 162 steps were searched again on PET-MAD alone, about three times as hard and from another seed. In rev-vdW-DF2 its top was over 0.1 eV lower (about 14% of a typical barrier) in 24, and that much higher in 11. Only 10 of the lower ones were converged saddles that lead to the products, and those were at most 0.5 eV lower.", "As a test of the program alone, VASP made r²SCAN+rVV10 single points on the same structures for 1099 steps of smaller fragments without spin. Its barriers differed from our DFT code's by a mean 0.004 eV (0.6% of their mean size), and by at most 0.03."], "outcome": "The top is a saddle that was converged on DFT's forces, with a negative curvature along its mode. DFT relaxations from its two sides gave the structures before and after it. Those could stop at 0.05 eV/Å, so either may be a shelf and no true minimum.", "top_above_the_reactants_eV": {"rev-vdW-DF2": 1.65, "r²SCAN+rVV10": 1.62, "optB88-vdW": 1.61, "RPBE": 1.55, "range": "0.10 eV, 6% of their mean size (0.04 eV without RPBE)"}, "reaction_energy_eV": {"rev-vdW-DF2": 1.5, "r²SCAN+rVV10": 1.35, "optB88-vdW": 1.45, "RPBE": 1.32, "range": "0.18 eV, 13% of their mean size (0.15 eV without RPBE)", "signs": "agree"}, "rates": {"about": "By transition-state theory, at kT/h over the highest in free energy of the top and the two sides, with no tunnelling, diffusion or count of equivalent paths. Where two fragments meet, a constant is per site, and is to be multiplied by both coverages. The adsorbate's atoms vibrate harmonically on a rigid slab, with imaginary modes and those under 50 cm⁻¹ raised to that, which understates the entropy of what is loosely bound.", "°C": [200, 300, 400], "forward": {"rev-vdW-DF2_zero_point_change_to_the_top_eV": -0.02, "rev-vdW-DF2_prefactor_over_the_top_at_300_°C_per_s": "5.8e+12", "log10_rate_constant_per_s": {"rev-vdW-DF2": [-4.6, -1.6, 0.6], "r²SCAN+rVV10": [-4.3, -1.3, 0.8], "optB88-vdW": [-4.2, -1.2, 0.9], "RPBE": [-3.6, -0.7, 1.3], "range": [1.0, 0.9, 0.7], "range_without_RPBE": [0.4, 0.4, 0.3]}}, "backward": {"rev-vdW-DF2_zero_point_change_to_the_top_eV": 0.0, "rev-vdW-DF2_prefactor_over_the_top_at_300_°C_per_s": "1.5e+12", "log10_rate_constant_per_s": {"rev-vdW-DF2": [10.6, 10.9, 11.1], "r²SCAN+rVV10": [9.3, 9.8, 10.2], "optB88-vdW": [10.5, 10.8, 11.0], "RPBE": [9.8, 10.2, 10.5], "range": [1.3, 1.1, 0.9], "range_without_RPBE": [1.3, 1.1, 0.9]}}}, "in_rev-vdW-DF2": {"apart": {"TiCl2*": "Ti to 1 N and 4 Ti; Cl to 1 Ti (×2)", "TiCl*": "Ti to 1 N and 4 Ti; Cl to 1 Ti", "Cl*": "Cl to 1 Ti"}, "along_the_path": {"before": {"eV_against_the_top_on_the_structures_mesh": -1.65, "parting_Ti1–Cl3_Å": 2.3, "bonded": "Ti to 1 N and 4 Ti; Cl to 1 Ti (×2)"}, "top": {"eV_against_the_top_on_the_structures_mesh": 0.0, "parting_Ti1–Cl3_Å": 4.03, "bonded": "Ti to 1 N and 4 Ti; Cl to 1 Ti (×2)"}, "after": {"eV_against_the_top_on_the_structures_mesh": -0.07, "parting_Ti1–Cl3_Å": 4.77, "bonded": "Ti to 1 N and 4 Ti; Cl to 1 Ti (×2)"}}, "at_the_top": {"bonds_to_the_slab_Å": {"Ti1–N(s)": [1.9], "Ti1–Ti(s)": [2.59, 2.75, 3.19, 3.39], "Cl2–Ti(s)": [2.69], "Cl3–Ti(s)": [2.39]}, "own_bonds_Å": {"Ti1–Cl2": 2.34}, "bader_charge_e": -0.36, "bader_charges_e": {"Ti1": 1.03, "Cl2": -0.69, "Cl3": -0.7}, "work_function_eV": {"clean": 3.17, "with_it": 4.17}, "d_band_centre_of_the_bonded_atoms_when_clean_eV": 0.79, "moment_of_the_cell_μB": 0.79, "largest_move_of_a_slab_atom_Å": 0.22, "wavenumbers_cm-1": "20 67 73 80 128 165 238 294 333", "structure_Å": "Ti1 0.00 0.00 1.79; Cl2 0.19 2.18 2.61; Cl3 -0.72 -3.90 2.45; Ti(s) 0.07 2.61 -0.04; Ti(s) -1.73 0.10 -0.13; Ti(s) 1.00 -1.69 -0.14; Ti(s) 2.65 0.90 -0.12; N(s) 0.48 0.44 0.01; Ti(s) -0.76 -4.08 0.07"}}, "doubts": ["Some of these results are doubtful; see the notes after them."], "notes_on_the_results": {"doubts": ["On a rigid slab the saddle has no imaginary mode, so its lowest one is left out of the rates."]}, "run_times": ["a search for a fragment's poses with the learned potential PET-MAD (99 atoms): 642 s on 16 vCPUs (Intel Xeon).", "a search for a step's saddles with the learned potential PET-MAD (99 atoms): 398 s on 16 vCPUs (AMD EPYC).", "rev-vdW-DF2 search for a saddle and its ends in our DFT code, with the learned potential PET-MAD choosing the steps (99 atoms): 1,259 s on 16 vCPUs (AMD EPYC).", "rev-vdW-DF2 relaxation of a slab in our DFT code (96 atoms): 72 s on 16 vCPUs (Intel Xeon).", "rev-vdW-DF2 single point on a slab in our DFT code, with a search for lower electronic states, 3 runs (96 to 99 atoms): 50 to 359 s each on 16 vCPUs (AMD EPYC, Intel Xeon).", "r²SCAN+rVV10 single point on a slab in our DFT code, with a search for lower electronic states, 2 runs (96 to 99 atoms): 131 to 721 s each on 16 vCPUs (AMD EPYC).", "optB88-vdW single point on a slab in our DFT code, with a search for lower electronic states, 2 runs (96 to 99 atoms): 105 to 694 s each on 16 vCPUs (Intel Xeon).", "RPBE single point on a slab in our DFT code, with a search for lower electronic states, 2 runs (96 to 99 atoms): 47 to 215 s each on 16 vCPUs (AMD EPYC, Intel Xeon).", "searches for saddles and their ends with a learned potential, and not DFT (99 atoms): 6 s on one shared H100.", "rev-vdW-DF2 force constants of an adsorbate by finite differences in our DFT code (99 atoms): 406 s on 16 vCPUs (AMD EPYC)."]}